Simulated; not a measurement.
{"formula": "CaTiF6", "space_group": "Fm-3m", "property": "Seebeck coefficient against doping and temperature", "of": {"carriers": "holes"}, "method": {"name": "Boltzmann equation at a constant relaxation time, on HSE06's bands with spin–orbit coupling, as our own script fitted them to its levels and r²SCAN's", "program": "The DFT code and BoltzTraP2 26.3.1"}, "notes": ["BoltzTraP2 interpolated the bands from 44 k-points that symmetry leaves distinct, and misses further points near the edges by about 1 meV.", "Each mass is that of one parabolic band with as many holes and the same conductivity or Seebeck coefficient.", "While one sign of carrier conducts, the coefficient depends on how the relaxation time changes with energy, and not on its length. The second set of values has scattering in proportion to the density of states, which in doped crystals missed measurements by more, nearly always falling short, and sometimes had the wrong sign.", "Doping only moves the Fermi level in the static crystal's bands, which is crude at 10²¹ per cm³. Phonon drag and polarons are left out, and whether the crystal can be so doped or so heated isn't calculated.", "The remaining notes are on the crystal's structure and ground state.", "A measured crystal that otherwise matches it is reported with a distortion to a lower symmetry, which the calculated one lacks.", "The gap of a halide in r²SCAN is typically 25 to 35% too narrow, by our tests."], "caution": "Some of these results are doubtful; see the notes after them.", "structure": {"cell": {"a": 8.241}, "sites": [["Ca", "4a", 0, 0, 0], ["Ti", "4b", 0.5, 0.5, 0.5], ["F", "24e", 0.2731, 0, 0]], "relaxed_in": "r²SCAN", "starting_structure": "a measured one from the Crystallography Open Database"}, "values": {"net_doping_per_cm3": [1e+18, 1e+19, 1e+20, 1e+21], "seebeck_coefficient_microvolt_per_K": {"300 K": [836, 638, 440, 241], "600 K": [880, 681, 483, 284], "900 K": [904, 706, 508, 308]}, "seebeck_coefficient_with_scattering_by_density_of_states_microvolt_per_K": {"300 K": [815, 617, 419, 225], "600 K": [871, 673, 474, 276], "900 K": [906, 708, 509, 311]}, "conductivity_over_relaxation_time_1e18_per_ohm_m_s": {"300 K": [0.0049, 0.049, 0.49, 4.8], "600 K": [0.0039, 0.039, 0.39, 3.8], "900 K": [0.0031, 0.031, 0.31, 3.1]}, "fermi_level_below_the_valence_band_top_eV": {"300 K": [-0.19, -0.13, -0.07, -0.01], "600 K": [-0.43, -0.31, -0.19, -0.07], "900 K": [-0.69, -0.51, -0.33, -0.15]}, "conductivity_mass_in_electron_masses": {"300 K": [5.8, 5.8, 5.8, 5.9], "600 K": [7.2, 7.2, 7.3, 7.4], "900 K": [9.0, 9.0, 9.0, 9.2]}, "seebeck_mass_in_electron_masses": {"300 K": [14, 14, 14, 14], "600 K": [10, 10, 9.9, 9.6], "900 K": [8.0, 8.0, 8.0, 7.8]}, "highest_power_factor_over_relaxation_time_1e10_W_per_m_K2_s": {"300 K": 28, "600 K": 31, "900 K": 29}, "doping_at_that_power_factor_per_cm3": {"300 K": 1e+21, "600 K": 1e+21, "900 K": 1e+21}, "seebeck_coefficient_at_that_power_factor_microvolt_per_K": {"300 K": 241, "600 K": 284, "900 K": 308}, "gap_of_these_bands_eV": 7.04}, "ground_state": {"method": "r²SCAN", "program": "dft", "energy_above_hull_meV_per_atom": 0, "magnetic_order": "none"}, "notes_on_the_results": {"notes": ["The holes are so heavy that they may hop rather than move in bands, which the calculation assumes.", "The bands are r²SCAN's, corrected by a fit to HSE06's own levels at 50 k-points. Near the edges the fit misses a point that is left out of it by about 1 meV, on average.", "The bands have a gap of 7.04 eV, against a gap of 5.37 eV in r²SCAN with spin–orbit coupling.", "Within 0.3 eV of their top, the valence bands have maxima at Γ (one valley, shared by 2 bands) and at Γ (one valley, 0.04 eV lower).", "The highest power factor is sought among the dopings of 10¹⁷ to 10²¹ per cm³ that give the coefficient the carriers' own sign, and leave the Fermi level within 0.5 eV of the gap. At 300, 600 and 900 K it is still rising at one of those limits.", "The remaining notes are on the crystal's structure and ground state.", "The crystal's relaxation began in space group R-3m with 8 atoms in the primitive cell, and ended within 0.03 Å of the higher symmetry of space group Fm-3m."], "on_the_method": {"known_error": "In our only tests with gaps over 1 eV in r²SCAN, on three oxides and TiCoSb, whose gaps reach 2.2 eV, it fell short of all 14 measured coefficients, typically by a third."}}, "run_times": {"this_property": ["r²SCAN+SOC single point with band energies (8 atoms, 4×4×4 k-mesh, bands at 44 k-points): 9 s on 16 vCPUs (AMD EPYC).", "r²SCAN+SOC single point with band energies, 2 runs (8 atoms, 4×4×4 k-mesh): 10 s (bands at 10 k-points) and 14 s (bands at 20 k-points) on 4 vCPUs (AMD EPYC).", "Gaussian-process model of a hybrid's correction to the bands, 3 runs: 1 to 2 s each on 4 vCPUs, summing to 4 s.", "HSE06+SOC single point with band energies, 2 runs (8 atoms, 50 k-points, light settings): 49 s (bands at 22 k-points) and 53 s (bands at 18 k-points) on 16 vCPUs (AMD EPYC).", "BoltzTraP2, band interpolation and Boltzmann transport (8 atoms, 12 bands, 44 irreducible k-points): 7 s on 4 vCPUs (AMD EPYC).", "BoltzTraP2, band interpolation and search for valleys (8 atoms, 12 bands, 44 irreducible k-points): 3 s on 4 vCPUs (AMD EPYC).", "Together these used 32 vCPU-minutes."]}}